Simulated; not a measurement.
{"formula": "CaBi2TaO8", "space_group": "Cmmm", "property": "optical response and colour of a metal", "method": {"name": "r²SCAN", "program": "dft", "known_error": "In our tests on 21 metals, its reflectance near 633 nm missed the measured one by 4 percentage points in the median, but by 19 to 28 in copper, TiN and AuAl₂, and in an earlier test by 38 in VN."}, "notes": ["The spectrum is that of independent particles, without local fields or spin–orbit coupling. The free electrons' damping isn't calculated, but taken as 0.1 eV. The transitions between bands are smeared by 0.1 eV, and their lifetimes, which would smooth peaks and dips, are left out.", "A reflectance is a flat surface's at normal incidence, and the colour is that of its mirror reflection in daylight. They and ε are means over polarisations. The film is free-standing and has that mean ε, and the sunlight is AM1.5G. The sphere is far smaller than the wavelength, and a value for a range is a mean over photon energy.", "The lowest plasmon is taken as the first energy at which ε₁ rises through zero with an ε₂ under 2, or under 5 if that zero is sharp. The strongest peak of energy loss can lie far higher."], "caution": "The crystal's structure or ground state is in some doubt; see the notes after the results.", "structure": {"cell": {"a": 6.91, "b": 7.084, "c": 6.778}, "sites": [["Ca", "2a", 0, 0, 0], ["Bi", "4l", 0, 0.5, 0.2516], ["Ta", "2d", 0, 0, 0.5], ["O", "4i", 0, 0.3173, 0], ["O", "4j", 0, 0.2916, 0.5], ["O", "8o", 0.1902, 0, 0.2845]], "relaxed_in": "r²SCAN", "starting_structure": "a calculated one from the Alexandria database"}, "values": {"unscreened_plasma_energy_of_free_electrons_eV": 2.55, "least_unscreened_plasma_energy_over_polarisations_eV": 1.11, "polarisation_of_plasmon_and_onset": "along a", "lowest_plasmon_eV": 1.4, "interband_onset_eV": 0.68, "width_of_clear_window_above_plasmon_eV": 0.65, "reflectance_percent": {"450 nm": 21, "550 nm": 18, "633 nm": 15, "650 nm": 14}, "permittivity_at_633_nm": {"ε1": 5.0, "ε2": 0.48}, "interband_ε2": {"0.5 eV": 1.3, "0.75 eV": 1.2, "1 eV": 1.4, "1.25 eV": 0.69, "1.5 eV": 0.21, "2 eV": 0.52, "3 eV": 3.7, "5 eV": 2.1}, "colour_CIELAB": {"L*": 49, "a*": -3, "b*": -5, "C*": 6}, "sunlight_absorbed_by_an_opaque_piece_percent": 76, "daylight_through_a_10_nm_film_percent": 81, "width_of_hyperbolic_range_eV": 0.75, "absorption_of_a_small_sphere_in_water_um2_per_um3": {"400 to 700 nm": 6.1, "700 to 1350 nm": 12}, "mean_interband_ε2_from_800_to_2500_nm": 0.98}, "ground_state": {"method": "r²SCAN", "program": "dft", "energy_above_hull_meV_per_atom": 96, "magnetic_order": "none"}, "notes_on_the_results": {"notes": ["The free electrons' plasma energy is 2.55 eV (3.2 along a, 1.1 along b and 2.8 along c). The plasmon is given for light polarised along a, where the crystal conducts best. With the transitions between bands, the lowest plasmon lies at 1.40 eV, where that polarisation's ε₁ rises through zero and ε₂, with the free electrons' part, is 0.72. By axis, the lowest plasmons are: 1.40 eV along a, 0.47 eV along b and 1.28 eV along c.", "Up to 8 eV, the mean ε₂ of the transitions between bands has local peaks of 4.5 at 3.2 eV and 7.7 at 6.0 eV. For light polarised along a, the ε₂ of the transitions between bands first reaches 1 at 0.68 eV. It stays under 1 from the plasmon up to 2.05 eV, which is a clear window of 0.65 eV.", "At 633 nm, depending on the polarisation, it reflects 13% along a, 18% along b and 13% along c, a contrast of 6 points by the unrounded values.", "Between 0.5 and 5 eV, a small sphere of it in water absorbs with its most prominent peak at 1.13 eV, where its cross-section for each volume is 28 μm² per μm³ and ε is −3.1 + 2.0i for the polarisation that absorbs most. The sphere's plasmon needs ε₁ near −3.5 and a small ε₂.", "From 0.55 eV to 1.30 eV the crystal is hyperbolic: ε₁ is negative for one polarisation and positive for another, and in both larger in size than ε₂. The loss matters least at 0.75 eV, where ε is −12 + 3.7i along a, 3.0 + 0.97i along b and −8.3 + 3.6i along c. Its lower end is set by the positive ε₁, and just beyond it ε is 1.3 + 1.4i along b. Its upper end is set by the negative ε₁, and just beyond it ε is −0.96 + 1.0i along a.", "The remaining notes are on the crystal's structure and ground state.", "By the formula's charges, its Bi has a partly filled s shell, so in the real crystal those ions may split into two valences and open a gap. In our tests BaBiO₃, SrBiO₃ and BiO₂ were metals with one Bi site, but had gaps in lower forms with two."]}, "run_times": {"this_property": ["r²SCAN single point with independent-particle optics (12 atoms, 392 k-points, 196-point k-mesh for the optics, 113 bands, k·p interpolation between the k-points): 2.8 min on 4 vCPUs (Intel Xeon)."]}}